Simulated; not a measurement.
{"material": "amorphous SiO₂/largely crystalline HfO₂ with an oxide layer of 75% Tb and 25% Mg", "family": "dipole layers between amorphous silica and largely crystalline hafnia", "design": {"dopant": "Tb", "codopant": "Mg", "share": 25}, "added_cations_1e14_per_cm2": {"Mg": 1.81, "Tb": 5.44}, "method": "Learned potentials made this structure. NEP89 quenched the two films, and PET-MAD relaxed them, and then, with every mass set to 25 u, melted the middle of the stack at 5000 K, held it at 3200 K for 4.5 ps, cooled it to 1400 K in 9 ps and then to 100 K, and relaxed it. r²SCAN in our DFT code at 500 eV (PAW, Γ point, dipole correction) then relaxed it for up to 12 steps, towards 0.12 eV/Å. Atoms tagged 0 stayed where the potentials put them, and those tagged 2 moved as one body. The undoped stacks' and crystalline oxides' values were calculated beforehand in our DFT code, with the same PAW files. A threshold shift is the vacuum step of a blank, which is the same stack with a layer of HfO₂, less this stack's. The learned potential is poor for open 4f shells, so it melted Y in place of Tb, and only the DFT relaxation tells the two apart. There Tb is trivalent, with its 4f electrons held in the core, so their levels are left out of the gap.", "check_against_measurements": "This method missed its check: for six elements, differences between mean shifts were 0.32 V off, where 0.25 was allowed and predicting no change gives 0.44. That supports a large change's direction, and not its size. The other quantities are unchecked. No measured shift was compared for Tb.", "limits": "There is no silicon channel, gate metal or fixed charge, and the layer was put at the interface by hand. The potentials have no explicit long-range electrostatics. PET-MAD's energies favour large dipoles more than r²SCAN's do, so it probably exaggerates differences between layers. The slab's free faces can set its gap. The melt's height is fixed by an assumed volume for each oxide, which the added thickness mostly repeats.", "note": "This is one small glass. Its step scatters from glass to glass by 0.6 to 1.2 V, depending on the layer, so only the mean of many is a prediction. A state's shares are as our DFT code divides it among the atoms, and another division would give other shares.", "caution": "Some of these results are doubtful; see the notes after them.", "zero_of_the_shifts": "The blank only adds HfO₂ to HfO₂, which should shift nothing, yet its vacuum step lies 0.26 ± 0.05 V from that of the stack with no layer, for an unknown cause. So the zero of these shifts is unsure by about that much, and those from the blank were mostly more negative than the measured ones.", "threshold_shift_of_all_cells_V": {"mean": -0.389, "standard_error": 0.071, "cells": 128, "mean_from_the_stack_with_no_layer": -0.124}, "r2SCAN": {"vacuum_step_hafnia_less_silica_eV": -1.197, "slab_gap_eV": 4.355, "highest_filled_state_shares": {"O": 0.95, "Si": 0.0, "Hf": 0.05, "Mg": 0.0, "Tb": 0.0}, "lowest_empty_state_shares": {"O": 0.58, "Si": 0.03, "Hf": 0.17, "Mg": 0.01, "Tb": 0.22}, "threshold_shift_V": -0.579, "largest_force_left_eV_per_angstrom": 0.11, "dopants": {"Mg": {"effective_coordination_number": 4.08, "oxygen_bond_angstrom": 1.987, "share_of_its_oxygens_on_Si": 0.38, "share_of_its_oxygens_on_Hf": 0.75}, "Tb": {"effective_coordination_number": 5.4, "oxygen_bond_angstrom": 2.297, "share_of_its_oxygens_on_Si": 0.32, "share_of_its_oxygens_on_Hf": 0.72}}, "Si_O_Si_bridges": 42, "oxygens_on_one_Si": 12, "O_O_bonds": 0}, "structure_from_the_learned_potentials": {"cell_angstrom": [10.5, 10.5, 29.0], "elements": "O O Si O Si Si Si O O O O Si O O O O O O O Si O Si O Si O Si Si O O Si O Si O O O O O Si O O Si O Si Si O O Si O O O O Si Si O O O Si O Si O O O O O O O O Si O Si Si O O O O O Hf O O Hf Hf Hf O O Hf O O O O O Hf O O Hf Hf Hf Hf O O O O O Hf O Hf O O O Hf O O O O O O O Hf Hf Hf Hf Hf O Hf Hf O O O O O O Hf O O Hf O O O Hf O O Hf O O O Mg Tb Tb Tb Mg O Tb O O O O O Tb O O O O O Tb", "tags": "1010111001001001011010101001001001000011101110100000010011100111011000101121211111112112222112121211112112212112222211111121211111112111122111111111111111111111111", "positions_angstrom": [[3.414, 1.369, 9.863], [4.858, 1.587, 7.484], [4.777, 6.622, 9.367], [4.294, 5.002, 6.562], [2.594, 1.747, 13.971], [3.585, 0.749, 11.332], [3.444, 5.356, 11.759], [9.667, 4.363, 5.967], [8.791, 8.791, 8.11], [0.038, 0.674, 11.874], [9.619, 6.216, 7.63], [8.195, 3.984, 6.588], [1.628, 0.443, 13.905], [8.882, 0.385, 5.016], [7.023, 5.058, 6.231], [6.979, 3.542, 10.433], [2.601, 3.229, 5.751], [5.238, 0.607, 11.358], [9.4, 4.961, 10.211], [2.325, 1.642, 5.852], [3.383, 6.726, 12.726], [7.65, 1.052, 5.861], [2.51, 10.073, 11.595], [9.894, 7.629, 8.366], [7.115, 9.162, 11.464], [5.708, 5.776, 6.819], [1.197, 8.036, 6.091], [2.471, 9.781, 17.336], [0.794, 8.129, 7.688], [0.125, 5.529, 6.536], [5.452, 7.528, 10.51], [8.999, 10.402, 8.116], [2.305, 1.253, 7.455], [3.726, 5.701, 10.177], [0.942, 1.291, 5.109], [7.701, 0.554, 7.413], [5.988, 5.991, 8.407], [3.509, 1.893, 8.362], [7.832, 1.029, 11.883], [7.856, 6.71, 11.169], [1.139, 10.146, 12.561], [0.524, 9.231, 5.238], [6.63, 7.63, 11.584], [6.584, 0.017, 12.122], [10.03, 2.878, 18.507], [8.339, 3.732, 8.184], [3.432, 6.822, 14.345], [3.242, 3.494, 8.371], [4.696, 9.592, 6.928], [5.389, 7.23, 6.158], [7.774, 2.646, 5.808], [4.857, 0.524, 6.226], [4.173, 8.086, 6.835], [9.459, 2.655, 10.649], [3.883, 7.493, 8.329], [3.593, 0.827, 5.243], [8.408, 3.726, 9.82], [3.308, 1.861, 12.483], [9.403, 6.377, 10.957], [1.544, 5.079, 7.196], [6.196, 0.616, 5.328], [1.753, 3.077, 14.247], [2.03, 4.604, 11.898], [10.094, 7.451, 9.968], [0.556, 6.672, 5.47], [9.138, 0.296, 9.654], [0.519, 8.763, 12.949], [10.387, 0.167, 5.596], [2.803, 8.039, 5.974], [2.924, 4.26, 6.966], [9.225, 1.096, 11.031], [10.269, 0.291, 7.206], [2.946, 4.603, 19.503], [8.518, 1.182, 21.18], [6.108, 4.599, 22.161], [8.082, 4.525, 17.375], [1.833, 6.345, 23.138], [5.047, 6.358, 20.683], [10.025, 6.363, 18.538], [1.536, 6.318, 19.442], [6.59, 6.334, 17.646], [6.411, 3.004, 17.852], [2.136, 2.895, 17.4], [8.533, 8.013, 21.153], [9.518, 1.097, 22.915], [5.08, 2.833, 20.586], [0.589, 8.218, 19.82], [6.106, 1.099, 22.168], [8.304, 2.846, 23.262], [3.163, 8.097, 23.099], [6.996, 6.351, 21.542], [7.804, 8.205, 17.561], [7.83, 1.113, 17.665], [1.834, 9.843, 23.141], [4.064, 8.082, 21.201], [6.997, 2.848, 21.543], [8.837, 3.644, 15.561], [8.302, 6.341, 23.258], [2.181, 6.317, 17.52], [0.543, 4.592, 19.987], [8.219, 4.244, 13.83], [9.318, 1.78, 15.294], [9.52, 4.597, 22.903], [3.099, 1.076, 19.296], [6.611, 8.256, 14.868], [3.159, 1.095, 23.089], [0.082, 2.839, 22.199], [7.577, 6.318, 19.476], [6.997, 9.849, 21.546], [8.508, 4.62, 21.169], [2.577, 6.452, 21.278], [8.302, 9.843, 23.268], [0.081, 6.344, 22.202], [0.08, 9.843, 22.211], [6.106, 8.099, 22.17], [0.794, 4.592, 23.975], [4.056, 4.587, 21.174], [4.042, 1.116, 21.18], [5.735, 1.316, 15.09], [9.141, 4.623, 19.201], [1.599, 2.904, 19.344], [7.585, 2.92, 19.539], [9.519, 8.097, 22.911], [9.103, 8.121, 19.138], [3.161, 4.599, 23.087], [5.189, 7.862, 17.655], [5.2, 1.419, 17.349], [2.63, 9.834, 21.237], [2.607, 2.768, 21.274], [6.177, 10.221, 13.648], [3.263, 7.948, 17.097], [5.141, 9.845, 20.451], [0.793, 1.097, 23.984], [9.147, 1.154, 19.221], [5.465, 4.712, 17.932], [6.579, 10.042, 15.969], [3.91, 5.358, 14.941], [1.832, 2.844, 23.136], [0.792, 8.091, 23.983], [7.762, 9.86, 19.665], [1.661, 9.88, 19.299], [6.705, 6.376, 15.628], [3.69, 1.436, 15.156], [0.625, 1.051, 19.862], [5.679, 2.91, 11.635], [10.372, 7.22, 14.24], [6.046, 4.697, 14.087], [6.188, 9.898, 18.158], [3.23, 1.248, 17.239], [9.997, 9.935, 18.172], [2.04, 4.578, 15.982], [4.778, 4.555, 12.241], [8.618, 8.504, 14.813], [3.076, 8.098, 19.26], [6.689, 3.028, 15.824], [10.123, 6.124, 12.386], [8.908, 10.359, 16.171], [4.323, 7.992, 15.111], [5.864, 2.461, 13.519], [1.971, 7.084, 15.053], [6.261, 7.254, 13.117], [10.486, 4.88, 15.108], [0.216, 3.989, 12.726]]}, "structure_after_r2SCAN": {"cell_angstrom": [10.5, 10.5, 29.0], "elements": "O O Si O Si Si Si O O O O Si O O O O O O O Si O Si O Si O Si Si O O Si O Si O O O O O Si O O Si O Si Si O O Si O O O O Si Si O O O Si O Si O O O O O O O O Si O Si Si O O O O O Hf O O Hf Hf Hf O O Hf O O O O O Hf O O Hf Hf Hf Hf O O O O O Hf O Hf O O O Hf O O O O O O O Hf Hf Hf Hf Hf O Hf Hf O O O O O O Hf O O Hf O O O Hf O O Hf O O O Mg Tb Tb Tb Mg O Tb O O O O O Tb O O O O O Tb", "tags": "1010111001001001011010101001001001000011101110100000010011100111011000101121211111112112222112121211112112212112222211111121211111112111122111111111111111111111111", "positions_angstrom": [[3.492, 1.384, 9.859], [4.858, 1.587, 7.484], [4.815, 6.668, 9.363], [4.294, 5.002, 6.562], [2.804, 1.879, 13.923], [3.797, 0.811, 11.315], [3.556, 5.527, 11.792], [9.667, 4.363, 5.967], [8.791, 8.791, 8.11], [0.307, 0.758, 11.738], [9.619, 6.216, 7.63], [8.195, 3.984, 6.588], [1.824, 0.583, 13.847], [8.882, 0.385, 5.016], [7.023, 5.058, 6.231], [7.078, 3.575, 10.482], [2.601, 3.229, 5.751], [5.451, 0.758, 11.282], [9.475, 4.968, 10.251], [2.325, 1.642, 5.852], [3.57, 6.948, 12.672], [7.65, 1.052, 5.861], [2.784, 10.104, 11.634], [9.894, 7.629, 8.366], [7.213, 9.249, 11.376], [5.708, 5.776, 6.819], [1.197, 8.036, 6.091], [2.758, 10.009, 17.261], [0.794, 8.129, 7.688], [0.125, 5.529, 6.536], [5.501, 7.616, 10.471], [8.999, 10.402, 8.116], [2.305, 1.253, 7.455], [3.788, 5.748, 10.185], [0.942, 1.291, 5.109], [7.701, 0.554, 7.413], [5.988, 5.991, 8.407], [3.509, 1.893, 8.362], [8.102, 1.035, 11.936], [7.879, 6.744, 11.054], [1.37, 10.249, 12.511], [0.524, 9.231, 5.238], [6.713, 7.724, 11.509], [6.77, 0.123, 12.065], [10.324, 3.13, 18.419], [8.339, 3.732, 8.184], [3.65, 7.06, 14.285], [3.242, 3.494, 8.371], [4.696, 9.592, 6.928], [5.389, 7.23, 6.158], [7.774, 2.646, 5.808], [4.857, 0.524, 6.226], [4.173, 8.086, 6.835], [9.573, 2.655, 10.52], [3.883, 7.493, 8.329], [3.593, 0.827, 5.243], [8.486, 3.737, 9.816], [3.531, 1.97, 12.43], [9.44, 6.412, 10.941], [1.544, 5.079, 7.196], [6.196, 0.616, 5.328], [1.98, 3.21, 14.209], [2.131, 4.834, 12.004], [10.143, 7.475, 9.955], [0.556, 6.672, 5.47], [9.201, 0.266, 9.651], [0.72, 8.881, 12.887], [10.387, 0.167, 5.596], [2.803, 8.039, 5.974], [2.924, 4.26, 6.966], [9.421, 1.119, 10.979], [10.269, 0.291, 7.206], [3.232, 4.85, 19.421], [8.81, 1.436, 21.088], [6.4, 4.854, 22.07], [8.355, 4.758, 17.303], [2.125, 6.601, 23.047], [5.346, 6.615, 20.585], [10.315, 6.614, 18.462], [1.824, 6.558, 19.367], [6.873, 6.557, 17.566], [6.683, 3.226, 17.781], [2.422, 3.124, 17.33], [8.818, 8.271, 21.062], [9.81, 1.352, 22.824], [5.377, 3.084, 20.48], [0.88, 8.471, 19.75], [6.398, 1.354, 22.077], [8.596, 3.102, 23.171], [3.454, 8.352, 23.008], [7.288, 6.607, 21.452], [8.096, 8.444, 17.479], [8.118, 1.365, 17.563], [2.125, 10.098, 23.05], [4.355, 8.334, 21.118], [7.288, 3.103, 21.452], [9.064, 3.816, 15.514], [8.594, 6.596, 23.167], [2.457, 6.538, 17.453], [0.823, 4.839, 19.913], [8.49, 4.386, 13.757], [9.611, 1.995, 15.176], [9.812, 4.853, 22.812], [3.385, 1.323, 19.216], [6.832, 8.462, 14.794], [3.45, 1.35, 22.998], [0.373, 3.094, 22.108], [7.868, 6.557, 19.393], [7.288, 10.104, 21.455], [8.795, 4.868, 21.083], [2.88, 6.701, 21.194], [8.594, 10.098, 23.177], [0.372, 6.6, 22.111], [0.372, 10.098, 22.12], [6.398, 8.354, 22.078], [1.085, 4.847, 23.884], [4.347, 4.845, 21.085], [4.332, 1.371, 21.096], [5.975, 1.506, 15.024], [9.428, 4.874, 19.123], [1.888, 3.152, 19.265], [7.88, 3.163, 19.452], [9.81, 8.352, 22.82], [9.401, 8.378, 19.054], [3.452, 4.854, 22.996], [5.478, 8.08, 17.529], [5.476, 1.637, 17.258], [2.926, 10.084, 21.15], [2.905, 3.018, 21.188], [6.299, 10.356, 13.577], [3.524, 8.169, 17.017], [5.437, 10.097, 20.358], [1.085, 1.352, 23.894], [9.437, 1.407, 19.125], [5.752, 4.94, 17.853], [6.88, 10.265, 15.874], [4.156, 5.605, 14.882], [2.124, 3.099, 23.045], [1.084, 8.347, 23.892], [8.056, 10.118, 19.574], [1.955, 10.124, 19.22], [6.981, 6.58, 15.55], [3.927, 1.583, 15.085], [0.904, 1.289, 19.778], [5.69, 3.045, 11.621], [10.55, 7.365, 14.198], [6.294, 4.911, 14.001], [6.462, 10.121, 18.069], [3.502, 1.475, 17.17], [10.283, 10.168, 18.084], [2.294, 4.782, 15.891], [4.892, 4.716, 12.248], [8.83, 8.712, 14.711], [3.374, 8.337, 19.17], [6.947, 3.243, 15.747], [10.157, 6.254, 12.373], [9.197, 10.554, 16.078], [4.555, 8.229, 15.031], [6.077, 2.642, 13.467], [2.198, 7.316, 15.009], [6.433, 7.383, 13.07], [10.721, 5.046, 15.033], [0.306, 4.109, 12.765]]}, "notes_on_the_results": {"known_limit": "Where our DFT code holds a lanthanide's 4f shell in the core, it uses pslibrary's PAW files with an added f projector. That projector was set by agreement with VASP, so a repeat in VASP isn't wholly independent. "}, "run_times": ["melt and quench of 2 cells with the learned potential PET-MAD, 64 runs (163 atoms): 2,876 to 5,284 s each on 4 vCPUs (AMD EPYC, Intel Xeon).", "r²SCAN relaxation in our DFT code, 128 runs (163 atoms): 132 to 1,214 s each on 16 vCPUs (AMD EPYC, Intel Xeon).", "HSE06 single point in our DFT code, 4 runs (163 atoms): 536 to 1,090 s each on 16 vCPUs (AMD EPYC, Intel Xeon)."]}